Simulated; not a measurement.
{"formula": "BaPd2As2", "space_group": "I4/mmm", "property": "relaxed structure and ground state", "method": {"name": "r²SCAN", "program": "dft", "in_general": "The crystal is relaxed with density functional theory in a plane-wave PAW code, using r²SCAN, a meta-GGA functional, with spin. DFT starts from a learned potential's guess (PET-MAD or PET-OMat) where that lies near the starting structure, and from the starting structure too where the guess goes far. A few collinear magnetic orders are tried wherever a moment survives, and the relaxation keeps the starting symmetry unless such an order lowers it. All this is at 0 K, for perfectly ordered crystals, without zero-point energy, spin–orbit coupling, a Hubbard U or long-range dispersion forces."}, "values": {"volume_Å3_per_atom": 21.28, "density_g_per_cm3": 7.8, "formation_energy_eV_per_atom": -0.828, "cohesive_energy_eV_per_atom": 4.02, "band_gap_eV": 0.0, "magnetic_order": "none"}, "structure": {"cell": {"a": 4.5, "c": 10.506}, "sites": [["Ba", "2a", 0, 0, 0], ["Pd", "4d", 0, 0.5, 0.25], ["As", "4e", 0, 0, 0.37]], "relaxed_in": "r²SCAN", "starting_structure": "a calculated one from the Materials Project", "before_relaxation": {"space_group": "I4/mmm", "cell": {"a": 4.531, "c": 10.696}, "sites": [["Ba", "2a", 0, 0, 0], ["Pd", "4d", 0, 0.5, 0.25], ["As", "4e", 0, 0, 0.3681]]}}, "notes_on_the_results": {"notes": ["Relaxed BaPd₂As₂: space group I4/mmm, 5 atoms in the primitive cell, 21.28 Å³ per atom, 7.80 g/cm³", "Neighbours: Ba has 8 Pd at 3.46 Å and 8 As at 3.46 Å [2 more As at 3.89 Å]. Pd has 4 As at 2.58 Å, 4 Pd at 3.18 Å and 4 Ba at 3.46 Å [PdAs₄ tetrahedron, angles 104 to 121°]. As has 4 Pd at 2.58 Å, 1 As at 2.73 Å and 4 Ba at 3.46 Å.", "Formation energy: −0.828 eV per atom, from bcc Ba (space group Im-3m), fcc Pd (space group Fm-3m, ferromagnetic in r²SCAN, unlike the real metal; the moments lower it by about 10 meV per atom) and black As (space group Cmce, not its usual form).", "Magnetism: no moments. No lower state came from starting with parallel spins.", "Band gap (r²SCAN): none, so it is a metal. The density of states at the Fermi level, averaged over about 0.1 eV, is 0.43 per eV per atom."]}, "run_times": {"this_calculation": ["The learned potential PET-MAD, first guess at the structure, which DFT may not use (5 atoms): 16 s on 4 vCPUs (Intel Xeon).", "r²SCAN single point, 5 runs (5 atoms): from 5 s (288 k-points, spin-polarised, light settings) to 12 s (864 k-points) on 4 vCPUs (AMD EPYC), summing to 38 s.", "r²SCAN relaxation, 2 runs (5 atoms): 12 s (400 k-points, 5 steps) and 17 s (864 k-points, 4 steps) on 4 vCPUs (AMD EPYC).", "r²SCAN single point with band energies (5 atoms, 400 k-points, bands at 199 k-points): 17 s on 4 vCPUs (AMD EPYC).", "Together these used 6.7 vCPU-minutes."]}}